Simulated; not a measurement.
{"what": "Modifying a surface, as before an etch: added F, on bare Cu(100)", "coverage": "16 F atoms in the cell, which is 15.8 per nm², or 1 for each (1×1) cell of the unreconstructed face", "series": "The coverage changes, through 1, 4, 8, 12, 16 and 24 in the cell.", "method": "Plane-wave PAW DFT in our DFT code, with a smooth cutoff centred on 570 eV, a Γ-centred 3×3 mesh, a dipole correction, and Gaussian smearing of 0.2 eV, extrapolated to zero. Slabs and gases were relaxed in r²SCAN+rVV10. RPBE and rev-vdW-DF2 are single points on the r²SCAN+rVV10 structures and lattice, and of those only rev-vdW-DF2 has dispersion. The cell keeps the untreated lattice, so a modified layer can be strained. Energies have no zero-point, thermal or spin–orbit terms, and none is a barrier. Each slab's energy had a search for lower electronic states, spin-polarised ones included. Each gas is the lowest of a few shapes, in each functional's own lowest spin, which needn't be the measured ground state.", "starting_surface": "Cu₈₀, over 101.4 Å². The slab was cut from the bulk crystal, with 5 atomic layers. The lowest 2 are held at the bulk's places.", "search": "Basin hopping with short anneals, on the learned potentials PET-MAD-XS and PET-MAD-S (1.6), which have no spin, tried 32,328 structures, with the added atoms on the surface, in its bonds and beneath it. From the lowest, 200 more were tried on another learned potential. The lowest structures on like materials, at a lower coverage (repeated at other sites) and with other added elements were also tried here, first on a learned potential. The surface's own atoms could move, but none was added or lost. A structure didn't count if a molecule had come off, if two like added atoms had bonded, if one lay among the held atoms, or if it stood over 6 Å above the starting top. DFT calculated 20 of them and relaxed 18, with PET-MAD-S choosing the optimiser's steps. DFT ranked them without spin, apart from the few that had a search for lower states, and then tried 14 of the others again with spin. The lowest in this cell needn't be the real surface's form, nor one that it can reach.", "known_errors": "This kind's check against measurements passed for structures, and missed for energies and levels. In r²SCAN+rVV10, 25 bond lengths of adatoms on metals, Si and Ge were off by a mean 1.3% (0.03 Å), and the commonest site was right in all 30 layers, though for I on Ni(100) the lowest structure was a rebuilt one, and not the measured overlayer. It overbound H, O, Cl and I on metals by a mean 12% of the bond to the free atom (0.41 eV in 14 cases, against a mark of 8%), and by 28% in the four with a halogen. On those 14, rev-vdW-DF2 erred by 12% and RPBE by 5%. They take the lowest calculated coverage, which can be below the measured one. In r²SCAN+rVV10, eight changes of a work function, ionisation energy or electron affinity were off by a mean 38% (0.51 eV, against a mark of 25%), and 11 of 12 measured signs were right. The largest error was 87% (2.6 eV), for O on diamond, where the search found a rebuilt layer that the real surface needn't have. Against nine measured enthalpies of reactions among main-group gases, the bare electronic energies were off by a mean 2% (0.16 eV) in r²SCAN+rVV10, 8% in RPBE, 5% in rev-vdW-DF2 and 2% in HSE06. Against four of tungsten's fluorides, which also lack spin–orbit coupling, r²SCAN+rVV10 overbound by a mean 7% (0.9 eV). Removal energies haven't been checked against measurements, and aren't etch rates. They can jump by several eV between coverages, with how well the hole heals. Of about 1,600 whose remaining atoms another calculation also reached, a fifth were over 10% lower with the rest in its lowest known form. RPBE's removal energies can be far below the others'. In one test each on Si, TiN and HfO₂, relaxing the slabs in RPBE at its own volume raised them by 1, 5 and 19% (up to 0.65 eV), which closed under a fifth of that difference. A second search, twice as hard and from another seed, ended over 0.05 eV a cell above or below the first in 3 of 78 plain overlayers, and in 33 of 76 rebuilt layers. Those 33 differed by a median 3% of the mean reaction energy (0.04 eV), and four by over 10%. On the same structures and one k-point, VASP differed from our DFT code by a mean 0.7% in both 173 reaction energies (0.01 eV) and 100 removal energies (0.03 eV). Lower structures can still have been missed. A rebuilt layer's shift of levels depends on the structure that its search ended in, which all the methods share. In 76 such layers a second search moved it by a mean 22% (0.24 eV) in r²SCAN+rVV10, and by up to 2 eV, with a change of sign. It moved 78 plain overlayers' shifts by a mean 4%, and seven of those by 0.05 to 0.5 eV.", "lowest_structure_in_r²SCAN+rVV10": "Back bonds broken in the cell: 19. Added atoms that lie beneath a neighbour: 7. Atoms other than H, N, O, S and halogens that lie over 1.2 Å from the starting places that they best match: 3 Cu (up to 2.8 Å; 3 lifted by over 1.5 Å, and at most 2.6).", "reaction_energies_eV (negative is downhill)": [{"reaction": "1/2 F₂(g) → F(surface)", "mean_from_the_starting_surface": {"r²SCAN+rVV10": -3.0, "RPBE": -2.31, "rev-vdW-DF2": -2.62}, "methods_on_its_sign": "they agree", "mean_from_12_to_16_in_the_cell": {"r²SCAN+rVV10": -2.63, "RPBE": -2.06, "rev-vdW-DF2": -2.25}}, {"reaction": "F(g) → F(surface)", "mean_from_the_starting_surface": {"r²SCAN+rVV10": -3.86, "RPBE": -3.29, "rev-vdW-DF2": -3.8}, "methods_on_its_sign": "they agree"}, {"reaction": "HF(g) → F(surface) + 1/2 H₂(g)", "mean_from_the_starting_surface": {"r²SCAN+rVV10": -0.19, "RPBE": 0.39, "rev-vdW-DF2": 0.09}, "methods_on_its_sign": "they disagree"}], "taking_off_an_atom": {"about": "The energy to take one atom of the surface into the gas, alone or with ligands from within 5 Å. PET-MAD-S ranked up to 12 unlike atoms that have enough within that reach, mostly with only their own and the nearest others, and DFT relaxed what the easiest of those left behind. That had no further search, so each value is an upper bound on its reaction's energy in this cell. A lone atom was taken from a modified site. Bonds and moves are net changes, since a like atom can drop into the hole. Only these products were tried.", "from_this_surface": [{"leaves_as": "Cu(g)", "its_unpaired_electrons_in_r²SCAN+rVV10": 1, "energy_eV": {"r²SCAN+rVV10": 3.98, "RPBE": 2.92, "rev-vdW-DF2": 3.49}, "methods_on_the_sign": "they agree", "bonds_cut": {"Cu–Cu": 6, "Cu–F": 2}, "atoms_tried": 12, "largest_move_of_the_rest_Å": 1.1}, {"leaves_as": "CuF(g)", "its_unpaired_electrons_in_r²SCAN+rVV10": 0, "energy_eV": {"r²SCAN+rVV10": 3.36, "RPBE": 1.7, "rev-vdW-DF2": 2.63}, "methods_on_the_sign": "they agree", "bonds_cut": {"Cu–Cu": 7, "Cu–F": 7}, "net_bonds_gained_by_the_rest": {"Cu–F": 3}, "its_ligands": "It had 1 of its 1 ligand, but by the net change it left 1 of those behind, and took 1 from other atoms.", "atoms_tried": 12, "largest_move_of_the_rest_Å": 1.61}, {"leaves_as": "CuF₂(g)", "its_unpaired_electrons_in_r²SCAN+rVV10": 1, "energy_eV": {"r²SCAN+rVV10": 3.02, "RPBE": 1.45, "rev-vdW-DF2": 2.12}, "methods_on_the_sign": "they agree", "bonds_cut": {"Cu–F": 4}, "net_bonds_gained_by_the_rest": {"Cu–F": 3}, "its_ligands": "It had 2 of its 2 ligands already.", "atoms_tried": 12, "largest_move_of_the_rest_Å": 1.97}], "from_the_starting_surface": [{"leaves_as": "Cu(g)", "its_unpaired_electrons_in_r²SCAN+rVV10": 1, "energy_eV": {"r²SCAN+rVV10": 4.73, "RPBE": 3.5, "rev-vdW-DF2": 4.13}, "methods_on_the_sign": "they agree", "bonds_cut": {"Cu–Cu": 8}, "atoms_tried": 1, "largest_move_of_the_rest_Å": 0.03}]}, "the_modified_layer": {"about": "All in r²SCAN+rVV10, as means over each group. For the surface's own atoms, two numbers are the values before and after the modification. Bonds are judged by distance. A back bond joins two of the starting surface's atoms, other than H and terminal groups, and counts as broken once it's 25% longer or another atom has gone into it. ICOHP (more negative for a stronger covalent bond, and not a bond energy) and the bond order ICOBI come from our DFT code's own, still provisional projection, and compare only between bonds of the same elements. Bader's charges are left out where their basins are in doubt. Löwdin's depend on the projection, and show only trends.", "added_atoms": [{"atoms": "6 F, bonded to 3 Cu, with at least one of those over 0.6 Å above it", "height_over_those_Å": 0.57, "Bader_charge_e": -0.72, "Löwdin_charge_e": -0.66, "F–Cu": {"length_Å": 2.04, "range_Å": [1.88, 2.28], "ICOHP_eV": -1.25, "ICOBI": 0.14}}, {"atoms": "4 F, bonded to 4 Cu", "height_over_those_Å": 1.13, "Bader_charge_e": -0.71, "Löwdin_charge_e": -0.66, "F–Cu": {"length_Å": 2.161, "range_Å": [2.02, 2.38], "ICOHP_eV": -0.8, "ICOBI": 0.09}}, {"atoms": "4 F, bonded to 2 Cu", "height_over_those_Å": 0.9, "Bader_charge_e": -0.68, "Löwdin_charge_e": -0.63, "F–Cu": {"length_Å": 1.895, "range_Å": [1.86, 1.97], "ICOHP_eV": -1.94, "ICOBI": 0.24}}, {"atoms": "1 F, bonded to 3 Cu", "height_over_those_Å": 1.23, "Bader_charge_e": -0.69, "Löwdin_charge_e": -0.65, "F–Cu": {"length_Å": 2.074, "range_Å": [1.96, 2.23], "ICOHP_eV": -1.09, "ICOBI": 0.12}}, {"atoms": "1 F, bonded to 2 Cu, with at least one of those over 0.6 Å above it", "height_over_those_Å": 0.38, "Bader_charge_e": -0.7, "Löwdin_charge_e": -0.65, "F–Cu": {"length_Å": 1.889, "range_Å": [1.86, 1.92], "ICOHP_eV": -1.94, "ICOBI": 0.22}}], "lowest_and_highest_added_atom_over_the_starting_top_Å": [-0.29, 3.35], "mean_distance_to_the_nearest_like_added_atom_Å": {"F": 2.69}, "the_surface's_atoms": [{"atoms": "2 Cu, bonded to 1 F of the added atoms", "rise_Å": -0.02, "Bader_charge_e": [0.02, 0.16], "change_of_Löwdin_charge_e": 0.11, "back_bonds_an_atom": {"before": 12.0, "kept": 10.5, "broken": 1.5}, "kept_back_bonds": {"to": "Cu", "length_Å": [2.512, 2.525], "ICOHP_eV": [-0.81, -0.81], "ICOBI": [0.103, 0.111]}}, {"atoms": "10 Cu, bonded to 2 F of the added atoms", "rise_Å": 0.02, "Bader_charge_e": [-0.02, 0.43], "change_of_Löwdin_charge_e": 0.38, "back_bonds_an_atom": {"before": 8.4, "kept": 7.7, "broken": 0.7}, "kept_back_bonds": {"to": "Cu", "length_Å": [2.5, 2.524], "ICOHP_eV": [-0.89, -0.77], "ICOBI": [0.125, 0.116]}}, {"atoms": "4 Cu, bonded to 3 F of the added atoms", "rise_Å": 0.07, "Bader_charge_e": [-0.02, 0.5], "change_of_Löwdin_charge_e": 0.43, "back_bonds_an_atom": {"before": 8.0, "kept": 7.5, "broken": 0.5}, "kept_back_bonds": {"to": "Cu", "length_Å": [2.498, 2.554], "ICOHP_eV": [-0.9, -0.73], "ICOBI": [0.127, 0.113]}}, {"atoms": "2 lifted Cu, bonded to 4 F of the added atoms", "rise_Å": 2.43, "Bader_charge_e": [-0.02, 1.36], "change_of_Löwdin_charge_e": 1.16, "size_of_the_Hirshfeld_moment_μB": [0, 0.7], "back_bonds_an_atom": {"before": 8.0, "kept": 2.0, "broken": 6.0}, "kept_back_bonds": {"to": "Cu", "length_Å": [2.518, 3.04], "ICOHP_eV": [-1.08, -0.06], "ICOBI": [0.152, 0.012]}}, {"atoms": "1 lifted Cu, bonded to 5 F of the added atoms", "rise_Å": 2.31, "Bader_charge_e": [-0.02, 1.39], "change_of_Löwdin_charge_e": 1.18, "size_of_the_Hirshfeld_moment_μB": [0, 0.71], "back_bonds_an_atom": {"before": 8.0, "kept": 0.0, "broken": 8.0}}], "broken_back_bonds_in_the_cell": 19, "the_cell's_net_and_summed_absolute_moments_μB": {"after": [0.98, 2.6]}}, "levels_eV": {"work_function_before_and_after": {"r²SCAN+rVV10": [4.59, 6.48], "RPBE": [4.34, 6.28], "rev-vdW-DF2": [4.76, 6.75]}, "its_change": {"r²SCAN+rVV10": 1.88, "RPBE": 1.93, "rev-vdW-DF2": 1.99}}, "other_structures": {"others_that_r²SCAN+rVV10_relaxed_to_within_0.01_to_0.2_eV_a_cell": 7, "some_with_other_sites_or_bonds (which needn't be the next lowest)": [{"r²SCAN+rVV10_energy_above_this_one_eV_a_cell": 0.08, "added_atoms": "4 F bonded to 2 Cu; 4 F bonded to 3 Cu; 3 F bonded to 3 Cu, with at least one of those over 0.6 Å above it; 3 F bonded to 4 Cu; 2 F bonded to 4 Cu, with at least one of those over 0.6 Å above it. Broken bonds of the surface's own: 18."}, {"r²SCAN+rVV10_energy_above_this_one_eV_a_cell": 0.22, "added_atoms": "5 F bonded to 3 Cu, with at least one of those over 0.6 Å above it; 4 F bonded to 2 Cu; 3 F bonded to 3 Cu; 2 F bonded to 4 Cu; 2 F bonded to 4 Cu, with at least one of those over 0.6 Å above it. Broken bonds of the surface's own: 23."}, {"r²SCAN+rVV10_energy_above_this_one_eV_a_cell": 0.24, "added_atoms": "5 F bonded to 3 Cu, with at least one of those over 0.6 Å above it; 4 F bonded to 2 Cu; 4 F bonded to 3 Cu; 2 F bonded to 4 Cu, with at least one of those over 0.6 Å above it; 1 F bonded to 4 Cu. Broken bonds of the surface's own: 24."}]}, "structure": {"about": "Relaxed in r²SCAN+rVV10, in Cartesian Å, and without its 32 deepest atoms.", "cell": [[10.07, 0.0, 0.0], [0.0, 10.07, 0.0], [0.0, 0.0, 27.0]], "added": ["F 6.55 0.68 12.44", "F 3.89 0.64 12.43", "F 5.16 8.43 11.88", "F 6.44 2.81 10.79", "F 3.80 2.55 10.70", "F 8.43 9.95 10.69", "F 1.91 10.06 10.65", "F 2.91 7.70 10.42", "F 8.02 5.04 10.37", "F 2.14 4.90 10.36", "F 10.03 2.52 10.34", "F 0.05 7.43 10.30", "F 4.99 5.38 10.29", "F 7.15 7.80 10.22", "F 4.63 9.78 9.51", "F 6.72 0.98 8.80"], "others": ["Cu 5.21 1.73 11.67", "Cu 3.51 9.21 11.39", "Cu 6.76 9.25 11.35", "Cu 8.80 1.21 9.19", "Cu 3.75 3.90 9.19", "Cu 1.23 1.23 9.16", "Cu 6.29 3.80 9.15", "Cu 1.36 8.77 9.13", "Cu 8.80 3.74 9.12", "Cu 1.29 6.26 9.11", "Cu 8.85 8.75 9.11", "Cu 6.31 6.38 9.10", "Cu 3.78 6.49 9.09", "Cu 1.23 3.72 9.09", "Cu 8.85 6.26 9.07", "Cu 3.69 1.36 9.04", "Cu 5.04 10.05 7.45", "Cu 0.02 10.04 7.39", "Cu 5.04 5.08 7.36", "Cu 5.00 2.61 7.36", "Cu 7.53 2.53 7.36", "Cu 10.04 2.48 7.35", "Cu 7.54 5.02 7.35", "Cu 2.49 2.55 7.35", "Cu 2.49 0.02 7.34", "Cu 2.54 5.06 7.34", "Cu 0.03 7.54 7.33", "Cu 0.01 5.01 7.33", "Cu 7.60 9.98 7.33", "Cu 7.57 7.52 7.30", "Cu 2.53 7.57 7.30", "Cu 5.06 7.56 7.30", "Cu 3.79 1.27 5.61", "Cu 6.28 1.25 5.59", "Cu 3.79 8.84 5.59", "Cu 6.29 8.83 5.58", "Cu 8.80 1.25 5.57", "Cu 6.28 3.77 5.57", "Cu 8.80 3.76 5.56", "Cu 8.82 8.81 5.56", "Cu 1.25 3.77 5.56", "Cu 1.25 1.26 5.56", "Cu 1.27 8.82 5.56", "Cu 3.77 3.79 5.55", "Cu 8.83 6.27 5.55", "Cu 1.26 6.28 5.55", "Cu 3.78 6.30 5.55", "Cu 6.31 6.29 5.55"]}, "run_times": ["r²SCAN+rVV10 relaxation of the starting surface in our DFT code, with other functionals' single points (80 atoms): 1,246 s on 16 vCPUs (AMD EPYC).", "r²SCAN+rVV10 relaxations of a gas in our DFT code, with other functionals' single points, 7 runs (1 to 3 atoms): 29 to 1,851 s each on 8 vCPUs (AMD EPYC, Intel Xeon).", "relaxations with the treatment undone, on the learned potential PET-MAD-S (1.6): 28 s on 32 vCPUs (Intel Xeon).", "r²SCAN+rVV10 relaxations of the surfaces that products leave behind, in our DFT code, with other functionals' single points, 2 runs (79 to 95 atoms): 640 to 14,140 s each on 32 vCPUs (AMD EPYC, Intel Xeon).", "basin hopping on the learned potentials PET-MAD-XS and PET-MAD-S (1.6), 2 runs (96 atoms): 1,801 to 2,692 s each on 16 vCPUs (AMD EPYC).", "random changes to structures, with no calculation: 6 s on 4 vCPUs (Intel Xeon).", "relaxations with a learned potential, and not DFT, 4 runs (96 atoms): 2 to 86 s each on one shared H100.", "r²SCAN+rVV10 relaxations of a coverage's candidates in our DFT code, with other functionals' single points, 2 runs (96 atoms): 14,104 to 35,026 s each on 32 vCPUs (Intel Xeon)."]}